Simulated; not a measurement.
{"formula": "FeSi2", "space_group": "Cmce", "property": "relaxed structure and ground state", "method": {"name": "BEEF-vdW", "program": "VASP 6.6.1", "in_general": "The crystal is relaxed with density functional theory in VASP, a plane-wave PAW code, using BEEF-vdW, a nonlocal van der Waals functional that was trained on molecules, solids and surfaces, with spin. DFT starts from a learned potential's guess (PET-MAD or PET-OMat) where that lies near the starting structure, and from the starting structure too where the guess goes far. A few collinear magnetic orders are tried wherever a moment survives, and the relaxation keeps the starting symmetry unless such an order lowers it. All this is at 0 K, for perfectly ordered crystals, without zero-point energy, spin–orbit coupling or a Hubbard U. VASP gives the energies, forces and stresses, and our own optimiser moves the atoms and the cell, with the stress corrected for the finite cutoff."}, "values": {"volume_Å3_per_atom": 12.45, "density_g_per_cm3": 4.98, "formation_energy_eV_per_atom": -0.366, "band_gap_eV": 0.72, "least_direct_gap_eV": 0.77, "magnetic_order": "none"}, "structure": {"cell": {"a": 9.853, "b": 7.764, "c": 7.812}, "sites": [["Fe", "8d", 0.2159, 0, 0], ["Fe", "8f", 0, 0.1918, 0.1866], ["Si", "16g", 0.1266, 0.0456, 0.7264], ["Si", "16g", 0.1283, 0.2257, 0.4493]], "relaxed_in": "BEEF-vdW", "starting_structure": "a measured one from the Crystallography Open Database", "before_relaxation": {"space_group": "Cmce", "cell": {"a": 9.863, "b": 7.791, "c": 7.833}, "sites": [["Fe", "8d", 0.2146, 0, 0], ["Fe", "8f", 0, 0.1914, 0.1851], ["Si", "16g", 0.1273, 0.045, 0.7261], ["Si", "16g", 0.1282, 0.2254, 0.4488]]}}, "measured": ["Measured at an unlisted temperature: a = 9.863 Å, b = 7.791 Å and c = 7.833 Å (Dusausoy et al., Acta Crystallographica B 27, 1209, 1971; COD 2106045). The relaxed volume is 0.7% smaller. In the measured cell, the relaxed fractional coordinates put every atom within 0.02 Å of its measured place."], "notes_on_the_results": {"notes": ["Relaxed FeSi₂: space group Cmce, 24 atoms in the primitive cell, 12.45 Å³ per atom, 4.98 g/cm³", "Neighbours: Fe1 has 8 Si at 2.33 to 2.38 Å and 2 Fe at 2.98 Å. Fe2 has 8 Si (4 at 2.33, 2 at 2.41 and 2 at 2.42 Å) and 2 Fe at 2.98 Å. Si1 has 4 Fe at 2.33 to 2.41 Å and 5 Si at 2.46 to 2.58 Å. Si2 has 4 Fe (2 at 2.33, 1 at 2.36 and 1 at 2.42 Å) and 5 Si at 2.49 to 2.58 Å.", "Formation energy: −0.366 eV per atom, from ferromagnetic bcc Fe (space group Im-3m) and Si (space group Fd-3m).", "Magnetism: no moments survive from a start with parallel spins.", "Band gap (BEEF-vdW): 0.72 eV, indirect, from the zone-boundary point k = (1, 0, 0) to a point near k = (0.05, 0, 0.29). The least direct gap is 0.77 eV, at the zone-boundary point k = (1, 0, 0). Here k is in the reciprocal axes of the conventional cell."]}, "run_times": {"this_calculation": ["VASP, BEEF-vdW single point, 3 runs (24 atoms): from 2.6 min (16 k-points, spin-polarised, light settings) to 3.5 min (60 k-points) on 32 vCPUs (AMD EPYC), summing to 9.5 min.", "The learned potential PET-OMat, finite-difference Hessian to precondition DFT's relaxation (24 atoms): 10 s on 4 vCPUs (AMD EPYC).", "VASP, BEEF-vdW relaxation (24 atoms, 36 k-points, 4 steps): 6.8 min on 32 vCPUs (AMD EPYC).", "VASP, BEEF-vdW single point with band energies (24 atoms, 60 k-points, bands at 114 k-points): 13 min on 32 vCPUs (AMD EPYC).", "Together these used 16 vCPU-hours."]}}